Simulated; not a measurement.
{"formula": "ThTe2Br2", "space_group": "C2/m", "property": "orbital make-up of the electronic states", "method": {"name": "r²SCAN+rVV10, with Löwdin's projections of the states", "program": "our DFT code", "known_error": "In our tests on 61 crystals, our DFT code and VASP agreed within 0.05 eV on a centre and 1 point on a share nine times in ten, but another choice of orbitals often changes a share by 10 to 60% of itself, and typically moves a centre by 0.1 eV, or by 0.3 for an early metal's d and 0.7 for a metal's p."}, "notes": ["Our DFT code projects the states on free atoms' orbitals, made orthogonal by Löwdin's method, and our own script averages over energy, so counts and shares are approximate.", "A shell's centre is the mean energy of the middle 80% of its filled states, over all its element's atoms, and its marks are the means around their 10% and 90% points. Its count includes its share of the bonds, so a formally empty shell has one too.", "Energies are from the valence-band top, and states are counted down to −12 eV, or −17 for Th 6d, Te 5s, Te 5p and Br 4p. A shell may have gaps between its marks, so its centre is a mean and needn't be a level. Weight in a distant band can pull a mark far out, and the centre too.", "The shares of the highest filled and the lowest empty state are means over any states that are degenerate with them. Those within 0.3 eV can differ, since a flatter band nearby can outweigh that state.", "In reality the 5f states of Th are much changed by spin–orbit coupling and by correlation, which are left out, so their figures are only a rough guide.", "The rest of the states lies in shells that aren't named, such as most elements' outer s, or in no orbital, as between the atoms. Most metals' empty p shells aren't projected on, so their neighbours' counts and shares take in part of that weight.", "The d shell of Th is wide enough to take in part of the neighbours' states, so its weight in the filled states can be too high.", "The f shell of Th is empty in the free atom, so its count is mixed in from other states, and its weight in the filled states depends much on the projection.", "r²SCAN puts the empty f levels of Th too low, so their share of the lowest empty states can be too high.", "These states are calculated without spin–orbit coupling, which would split Br 4p, Te 5p, Th 5f and Th 6d."], "caution": "The crystal's structure or ground state is in some doubt; see the notes after the results.", "structure": {"cell": {"a": 7.335, "b": 13.979, "c": 7.393, "beta": 111.51}, "sites": [["Th", "4g", 0, 0.148, 0], ["Te", "4i", 0.1388, 0, 0.3594], ["Te", "4i", 0.3589, 0, 0.1268], ["Br", "8j", 0.2171, 0.215, 0.7495]], "relaxed_in": "r²SCAN+rVV10", "starting_structure": "a calculated one, made by putting other elements into a structure from the Materials Project or the Crystallography Open Database and relaxing it with the learned potential PET-OMat"}, "values": {"filled_shells": {"Th 6d": {"electrons_per_atom": 2.4, "centre_eV": null, "lower_mark_eV": null, "upper_mark_eV": -1.0}, "Th 5f": {"electrons_per_atom": 0.6, "centre_eV": -2.13, "lower_mark_eV": -4.2, "upper_mark_eV": -0.5}, "Te 5s": {"electrons_per_atom": 1.8, "centre_eV": -10.66, "lower_mark_eV": -12.1, "upper_mark_eV": -7.2}, "Te 5p": {"electrons_per_atom": 4.1, "centre_eV": -2.2, "lower_mark_eV": -4.7, "upper_mark_eV": -0.7}, "Br 4p": {"electrons_per_atom": 5.2, "centre_eV": -3.5, "lower_mark_eV": -4.5, "upper_mark_eV": -2.3}}, "shares_within_0.3_eV_of_the_valence_band_top_percent": {"Te 5p": 74, "Th 6d": 12, "Th 5f": 10, "Br 4p": 2, "Te 5s": 1, "the rest": 1}, "shares_within_0.3_eV_of_the_conduction_band_bottom_percent": {"Te 5p": 82, "Te 5s": 8, "Th 5f": 4, "Th 6d": 2, "Br 4p": 1, "the rest": 3}, "shares_of_the_highest_filled_state_percent": {"Te 5p": 73, "Th 6d": 12, "Th 5f": 12, "Te 5s": 2, "Br 4p": 1, "the rest": 1}, "shares_of_the_lowest_empty_state_percent": {"Te 5p": 82, "Te 5s": 8, "Th 5f": 3, "Th 6d": 1, "Br 4p": 1, "the rest": 4}}, "ground_state": {"method": "r²SCAN+rVV10", "program": "our DFT code", "energy_above_hull_meV_per_atom": 14, "magnetic_order": "none"}, "notes_on_the_results": {"notes": ["Part of Th 6d lies far down, among the s bands, which pull its lower mark down to −12.1 eV, and can pull its centre too, which comes out at −3.84 eV, so neither is given as a value.", "The remaining notes are on the crystal's structure and ground state.", "In r²SCAN+rVV10, a gap as narrow as this crystal's is often half the real one, or less."]}, "run_times": {"this_property": ["Our DFT code, r²SCAN+rVV10 single point with density of states (10 atoms, 5×5×5 k-mesh, 648-point k-mesh for the density of states): 47 s on 16 vCPUs (Intel Xeon)."]}}